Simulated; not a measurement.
{"layers_of": "C", "formula": "C", "series": "Only the coverage changes.", "face": "HfN(100)", "about": "Part of a network of reactions for the thermal atomic layer deposition of HfN on itself. The slab was cut from the crystal at rev-vdW-DF2's lattice (a = 4.529 Å), and is 6.9 Å thick, with its lowest 50% of atoms held and Hf and N outermost. In rev-vdW-DF2 it had the lowest surface energy of 6 endings with the film's own formula, of 6 low-index faces that aren't polar, each in its smallest cell. In rev-vdW-DF2's tests of this slab with Cl, CO and an adatom, a finer k-mesh than the energies' moved an energy of adsorption by up to 0.02 eV (1.1%), a wider cell (where the site was the same) by 0.01 eV (0.6%), and more held layers by 0.07 eV (3.0%), where the percentages are of those energies' mean size. Its low work function can bring the program's warning of density in the vacuum, but 7.5 Å more vacuum moved the energies of NH₃, NH₂ and Br by at most 0.001 eV (0.1% of their binding). Vibrations are taken on a rigid slab, so by the reduced mass the stretch of a bond to one of its N, other than H's, can be a quarter or more too low.", "method": "Plane-wave PAW DFT in our DFT code. rev-vdW-DF2 made the structures and vibrations, from starts that learned potentials proposed, and r²SCAN+rVV10, optB88-vdW and RPBE are single points on those structures. optB88-vdW is close kin to rev-vdW-DF2, so their agreement shows little. RPBE has no dispersion, so it binds large fragments too weakly, to the slab and to each other. A star marks what is adsorbed. Energies are electronic, with no zero-point energy unless they say so. PET-MAD ran with D3 dispersion. The slab is Hf40N40, with its lowest 40 atoms held, in a cell of 1.03 nm² by 22.5 Å, with a dipole correction. Its k-mesh is 2×2 shifted for structures and 3×3 for energies, which are extrapolated from a Gaussian smearing of 0.2 eV. Each energy had a search for lower electronic states. rev-vdW-DF2's also tested for a magnet, and the other methods have spin only where it found one. Each layer is the lowest that was found with every copy whole and touching the slab, and with no atom of the slab over about 1.8 Å from its site. It has to repeat with the cell, so an order that doesn't fit is missed. Copies may not come within bonding distance, of about 1.25 single bonds, except by metal, Si or B atoms, or as bare P. Nothing here tests a layer against breaking up, or against a compound of the film.", "known_errors": ["Against 9 binding energies of H, O and small molecules on Ru, Rh and Ir, derived from measurements, the mean absolute error was 0.33 eV (29% of the mean size) in rev-vdW-DF2, 0.49 (43%) in r²SCAN+rVV10, 0.33 (29%) in optB88-vdW and 0.29 (25%) in RPBE. In rev-vdW-DF2, all of them were too strong. RPBE's error is mostly that of NH₃ and two alkanes, which it binds too weakly or not at all. In rev-vdW-DF2, 7 differences between them of over 0.2 eV (0.61 on average) were 25% off, and 100% had the right sign. So rev-vdW-DF2 missed our pass mark (0.2 eV and 25%, with differences under 50% off and 85% right in sign). Trends between faces are barely tested. No measured case had a halogen, a precursor or a large ligand, or was on Mo or a compound.", "Against the 7 densest layers seen in vacuum on Ru and Rh, the mean absolute error was 0.10 of a layer (17% of the mean size) in rev-vdW-DF2, 0.14 (23%) in r²SCAN+rVV10, 0.10 (17%) in optB88-vdW and 0.08 (14%) in RPBE. Ours end where one more molecule binds by under 30 kT, partly at assumed temperatures, and Cl's and Br's were 56% and 31% too dense in rev-vdW-DF2, though slow sticking may limit the measured ones. Against 2 measured falls of binding with coverage on Ru, the mean absolute error was 0.18 eV (41% of the mean size) in rev-vdW-DF2, 0.15 (34%) in r²SCAN+rVV10, 0.18 (40%) in optB88-vdW and 0.07 (16%) in RPBE. So rev-vdW-DF2 met our pass mark (20% in the layers, and 0.2 eV and 50% in the falls). No measured case was of a large ligand, or on Mo or a compound.", "For 42 random fragments and faces, a search twice as long from another seed differed by 0.010 eV a copy on average over 216 counts (4% of their mean change with coverage), and 0.24 at worst, where no atom of the slab had moved by over 0.8 Å. Where one had, it was 0.037 eV a copy on average over 69 counts (11% of their mean change with coverage), and 0.23 at worst.", "In 54 random cases with no spin in the narrower cells, VASP's r²SCAN+rVV10 gave the changes in a copy's mean energy with coverage within 0.011 eV of this program's on average (2.4% of their mean size), and 0.05 eV at worst."], "search": "At each count the learned potential PET-MAD began 64 to 80 relaxations, of ordered and random arrangements and of changes to the lowest. Another learned potential also ranked the lowest, with short anneals. DFT relaxed up to 4 of each count, and a lower one may exist.", "reaction": "CH4(g) → C* + 2 H2(g)", "how_to_read": "A further copy's energy is the mean for those added since the row before. Structures have z from the clean slab's highest atom. Only the last listed copy vibrates, with everything else still, and it needn't be a typical one.", "clean_face_in_rev-vdW-DF2": {"sides_Å": [[10.13, 0.0], [0.0, 10.13]], "repeats_of_its_smallest_cell": 10, "work_function_eV": 2.87, "highest_atoms_Å": "Hf 6.09 7.09 -2.32; Hf 7.10 4.05 -2.32; Hf 8.11 1.01 -2.32; Hf 3.05 6.08 -2.32; Hf 4.06 3.04 -2.32; Hf 5.07 0.00 -2.32; Hf 0.01 5.06 -2.32; Hf 1.02 2.03 -2.32; Hf 2.03 9.12 -2.32; Hf 9.12 8.10 -2.32; N 7.10 9.12 -2.30; N 8.11 6.08 -2.30; N 9.13 3.04 -2.30; N 4.06 8.10 -2.30; N 5.07 5.06 -2.30; N 6.09 2.03 -2.30; N 1.02 7.09 -2.30; N 2.03 4.05 -2.30; N 3.05 1.01 -2.30; N 0.01 0.00 -2.30; Hf 7.10 9.11 -0.14; Hf 8.11 6.08 -0.14; Hf 9.12 3.04 -0.14; Hf 4.06 8.10 -0.14; Hf 5.07 5.06 -0.14; Hf 6.09 2.02 -0.14; Hf 1.02 7.09 -0.14; Hf 2.03 4.05 -0.14; Hf 3.05 1.01 -0.14; Hf 0.01 0.00 -0.14; N 6.09 7.09 0.00; N 7.10 4.05 0.00; N 8.11 1.01 0.00; N 3.05 6.08 0.00; N 4.06 3.04 0.00; N 5.07 0.00 0.00; N 0.01 5.06 0.00; N 1.02 2.02 0.00; N 2.04 9.11 0.00; N 9.13 8.10 0.00"}, "layers": [{"copies": 1, "per_nm²": 1.0, "each_further_copy_eV": {"rev-vdW-DF2": 2.64, "r²SCAN+rVV10": 2.62, "optB88-vdW": 2.59, "RPBE": 2.94, "range": "0.35 eV, 13% of their mean size (0.05 eV without RPBE)", "signs": "agree"}, "in_rev-vdW-DF2": {"copies_by_their_bonds": {"C to 4 Hf and 1 N": 1}, "bonds_to_the_slab_Å": {"C–Hf": "2.50", "C–N": "1.41"}, "mean_bader_charge_e": -0.72, "work_function_eV": 3.18, "largest_move_of_a_slab_atom_Å": 0.35, "the_last_copy's_wavenumbers_cm-1": "296 297 775", "structure_Å": "C 5.07 10.13 1.06"}}, {"copies": 4, "per_nm²": 3.9, "each_further_copy_eV": {"rev-vdW-DF2": 2.44, "r²SCAN+rVV10": 2.37, "optB88-vdW": 2.35, "RPBE": 2.69, "range": "0.34 eV, 14% of their mean size (0.09 eV without RPBE)", "signs": "agree"}, "mean_of_all_copies_eV": {"rev-vdW-DF2": 2.49, "r²SCAN+rVV10": 2.43, "optB88-vdW": 2.41, "RPBE": 2.75}, "in_rev-vdW-DF2": {"copies_by_their_bonds": {"C to 4 Hf and 1 N": 4}, "bonds_to_the_slab_Å": {"C–Hf": "2.43 to 2.51", "C–N": "1.43"}, "to_the_nearest_other_copy_Å": "4.53", "mean_bader_charge_e": -0.8, "work_function_eV": 4.51, "largest_move_of_a_slab_atom_Å": 0.33, "the_last_copy's_wavenumbers_cm-1": "319 325 741", "structure_Å": "C -0.02 5.08 1.10; C 4.08 3.07 1.10; C 8.09 0.98 1.10; C 2.07 9.10 1.10"}}, {"copies": 6, "per_nm²": 5.8, "each_further_copy_eV": {"rev-vdW-DF2": 3.21, "r²SCAN+rVV10": 3.25, "optB88-vdW": 3.11, "RPBE": 3.43, "range": "0.32 eV, 10% of their mean size (0.14 eV without RPBE)", "signs": "agree"}, "mean_of_all_copies_eV": {"rev-vdW-DF2": 2.73, "r²SCAN+rVV10": 2.71, "optB88-vdW": 2.65, "RPBE": 2.98}, "in_rev-vdW-DF2": {"copies_by_their_bonds": {"C to 4 Hf and 1 N": 6}, "bonds_to_the_slab_Å": {"C–Hf": "2.32 to 2.61", "C–N": "1.43 to 1.46"}, "to_the_nearest_other_copy_Å": "3.43 to 4.38", "mean_bader_charge_e": -0.8, "work_function_eV": 5.3, "largest_move_of_a_slab_atom_Å": 0.39, "the_last_copy's_wavenumbers_cm-1": "397 397 714", "structure_Å": "C 10.35 5.13 1.15; C 3.85 2.98 1.15; C 8.17 0.80 1.15; C 2.03 9.12 1.13; C 6.02 7.30 1.15; C 7.10 4.05 1.10"}}, {"copies": 8, "per_nm²": 7.8, "mean_of_all_copies_eV": {"rev-vdW-DF2": 2.9, "r²SCAN+rVV10": 2.91, "optB88-vdW": 2.83, "RPBE": 3.14}, "in_rev-vdW-DF2": {"copies_by_their_bonds": {"C to 4 Hf and 1 N": 8}, "bonds_to_the_slab_Å": {"C–Hf": "2.09 to 2.67", "C–N": "1.40 to 1.53"}, "to_the_nearest_other_copy_Å": "3.07 to 3.38", "mean_bader_charge_e": -0.85, "work_function_eV": 4.28, "largest_move_of_a_slab_atom_Å": 1.45, "the_last_copy's_wavenumbers_cm-1": "375 436 735", "structure_Å": "C 7.23 4.05 1.12; C 0.23 4.99 0.26; C 5.87 7.20 1.17; C 2.18 8.95 1.19; C 8.06 0.92 1.15; C 9.13 8.11 1.23; C 4.31 3.11 1.14; C 1.18 2.03 1.13"}}, {"copies": 10, "per_nm²": 9.7, "mean_of_all_copies_eV": {"rev-vdW-DF2": 3.1, "r²SCAN+rVV10": 3.14, "optB88-vdW": 3.02, "RPBE": 3.34}, "in_rev-vdW-DF2": {"copies_by_their_bonds": {"C to 4 Hf and 1 N": 10}, "bonds_to_the_slab_Å": {"C–Hf": "2.07 to 2.84", "C–N": "1.32 to 1.51"}, "to_the_nearest_other_copy_Å": "2.97 to 3.30", "mean_bader_charge_e": -0.82, "work_function_eV": 3.73, "largest_move_of_a_slab_atom_Å": 1.55, "the_last_copy's_wavenumbers_cm-1": "291 619 670", "structure_Å": "C 9.12 8.08 1.21; C 7.08 4.17 1.13; C 3.99 2.99 1.19; C 2.11 9.35 1.35; C 8.19 1.12 1.26; C 5.94 7.14 1.26; C 5.35 0.30 0.29; C 0.17 4.95 0.22; C 1.15 2.09 1.13; C 2.88 5.98 1.20"}}], "denser_layers": "With 11 copies PET-MAD's relaxations left no such layer: two copies came within bonding distance (32 starts). DFT didn't try that count. So the last row is where the search ended, and a real layer may saturate before or after it.", "whether_the_methods_agree_on_further_copies": {"margin_eV": 0.05, "on_each_member's_sign": {"agree": 3, "disagree": 0}, "on_each_pair's_order": {"agree": 3, "disagree": 0}}, "doubts": ["Some of these results are doubtful; see the notes after them."], "notes_on_the_results": {"doubts": ["With 1, 4, 6, 8, 10 in the cell, the vibrating copy is bonded to a light atom of the slab, which is held still. By the reduced mass that can put the bond's stretch a quarter or more too low.", "With 8, 10 in the cell, atoms of the slab move by up to 1.6 Å, which the listed structures don't show. So those energies include a lifting of atoms or a rebuilding of the face, which wasn't searched for itself. They can lie several eV a cell above the lowest, so no further copy's energy is listed between such a row and the next."]}, "run_times": ["a search for a fragment's layers with the learned potential PET-MAD (92 atoms): 1,457 s on 16 vCPUs (AMD EPYC).", "anneals by molecular dynamics, and relaxations with a learned potential, and not DFT, 5 runs (81 to 90 atoms): 28 to 112 s each on one shared H100.", "relaxations with a learned potential, and not DFT, 5 runs (81 to 90 atoms): 1 s each on one shared H100.", "rev-vdW-DF2 relaxation of a slab in our DFT code, 18 runs (80 to 90 atoms): 41 to 753 s each on 16 vCPUs (AMD EPYC, Intel Xeon).", "rev-vdW-DF2 single point on a slab in our DFT code, with a search for lower electronic states, 7 runs (80 to 90 atoms): 29 to 681 s each on 16 vCPUs (AMD EPYC, Intel Xeon).", "r²SCAN+rVV10 single point on a slab in our DFT code, with a search for lower electronic states, 6 runs (80 to 90 atoms): 191 to 783 s each on 16 vCPUs (AMD EPYC, Intel Xeon).", "optB88-vdW single point on a slab in our DFT code, with a search for lower electronic states, 6 runs (80 to 90 atoms): 48 to 384 s each on 16 vCPUs (AMD EPYC, Intel Xeon).", "RPBE single point on a slab in our DFT code, with a search for lower electronic states, 6 runs (80 to 90 atoms): 46 to 79 s each on 16 vCPUs (AMD EPYC).", "rev-vdW-DF2 force constants of an adsorbate by finite differences in our DFT code, 5 runs (81 to 90 atoms): 89 to 345 s each on 16 vCPUs (AMD EPYC, Intel Xeon)."]}